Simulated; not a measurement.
{"formula": "Rh6Sn5B2", "space_group": "P-62m", "property": "orbital make-up of the electronic states", "method": {"name": "r²SCAN, with Löwdin's projections of the states", "program": "our DFT code", "known_error": "In our tests on 61 crystals, our DFT code and VASP agreed within 0.05 eV on a centre and 1 point on a share nine times in ten, but another choice of orbitals often changes a share by 10 to 60% of itself, and typically moves a centre by 0.1 eV, or by 0.3 for an early metal's d and 0.7 for a metal's p."}, "notes": ["Our DFT code projects the states on free atoms' orbitals, made orthogonal by Löwdin's method, and our own script averages over energy, so counts and shares are approximate.", "A shell's centre is the mean energy of the middle 80% of its filled states, over all its element's atoms, and its marks are the means around their 10% and 90% points. Its count includes its share of the bonds, so a formally empty shell has one too.", "Energies are from the Fermi level, and states are counted down to −12 eV, or −17 for Sn 5s, Sn 5p and B 2p. A shell may have gaps between its marks, so its centre is a mean and needn't be a level. Weight in a distant band can pull a mark far out, and the centre too.", "Densities of states are of both spins, and are converged to about 5%, except beside narrow peaks and in dips. Those at the Fermi level are averaged over about 0.1 eV, so beside a steep edge they take in its tail.", "The rest of the states lies in shells that aren't named, such as most elements' outer s, or in no orbital, as between the atoms. Most metals' empty p shells aren't projected on, so their neighbours' counts and shares take in part of that weight.", "These states are calculated without spin–orbit coupling, which would split Sn 5p."], "structure": {"cell": {"a": 6.603, "c": 5.582}, "sites": [["Rh", "6i", 0.2523, 0, 0.2471], ["Sn", "2c", "1/3", "2/3", 0], ["Sn", "3g", 0.5971, 0, 0.5], ["B", "1a", 0, 0, 0], ["B", "1b", 0, 0, 0.5]], "relaxed_in": "r²SCAN", "starting_structure": "a measured one from the Crystallography Open Database"}, "values": {"filled_shells": {"Rh 4d": {"electrons_per_atom": 8.3, "centre_eV": -3.16, "lower_mark_eV": -5.9, "upper_mark_eV": -1.3}, "Sn 5s": {"electrons_per_atom": 1.4, "centre_eV": -7.83, "lower_mark_eV": -10.4, "upper_mark_eV": -3.1}, "Sn 5p": {"electrons_per_atom": 2.4, "centre_eV": -3.91, "lower_mark_eV": -8.1, "upper_mark_eV": -1.2}, "B 2p": {"electrons_per_atom": 2.4, "centre_eV": -4.84, "lower_mark_eV": -8.2, "upper_mark_eV": -1.6}}, "states_at_the_fermi_level_per_eV_per_atom": 0.25, "mean_states_per_eV_per_atom_in_ranges_from_the_fermi_level": {"−1.5 to 0 eV": 0.46, "−0.3 to 0 eV": 0.27, "0 to 0.3 eV": 0.24, "0 to 1.5 eV": 0.36}, "shares_at_the_fermi_level_percent": {"Rh 4d": 54, "Sn 5p": 25, "Sn 5s": 9, "B 2p": 6, "the rest": 6}, "states_at_the_fermi_level_per_eV_per_atom_of_its_element": {"Rh 4d": 0.29, "Sn 5s": 0.059, "Sn 5p": 0.16, "B 2p": 0.096}}, "ground_state": {"method": "r²SCAN", "program": "our DFT code", "energy_above_hull_meV_per_atom": 0, "magnetic_order": "none"}, "notes_on_the_results": {"notes": ["Within 1.5 eV of the Fermi level the density of states, per eV and atom and averaged over about 0.1 eV, is highest (1.16) at the lower end of that range. Within 1.5 eV of the Fermi level it is lowest (0.23) at +0.10 eV."]}, "run_times": {"this_property": ["Our DFT code, r²SCAN single point with density of states (13 atoms, 252 k-points, 12×12×12 k-mesh for the density of states): 33 s on 16 vCPUs (AMD EPYC)."]}}